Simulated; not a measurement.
{"formula": "WMoSe4", "space_group": "P-6m2", "property": "point defect", "of": {"defect": "Se on W's site"}, "method": {"name": "HSE06 supercell at one k-point, with the atoms held where r²SCAN+rVV10 left them after a search in PBEsol, and corrected for its size", "program": "VASP 6.6.1, with our DFT code for the band gap and the permittivities, and pydefect 0.10.1 for the correction", "known_error": "This sort of defect wasn't checked systematically, but donors' levels deeper than 0.1 eV were 0.3 eV from measured ones on average, and anion vacancies' 0.5 eV."}, "notes": ["Charges from +2 to −2 were calculated, in a supercell of 54 atoms whose images lie 9.9 Å apart. There, at one mean-value k-point, away from Γ, VASP relaxed 18 defect structures with PBEsol, and then, with r²SCAN+rVV10, the best at each charge that the defect held. A relaxation stops, often at its first step in the second functional, once it is predicted to gain under 4 meV more in the first or 8 meV in the second, and that gain is counted. One that runs out of steps may have up to 50 meV left. The size correction (after Kumagai and Oba) uses a static permittivity of 6.6 to 15.5 by axis.", "Only the nearest neighbours are listed, so longer bonds may be left out."], "caution": "Some of these results are doubtful; see the notes after them.", "values": {"host_band_gap_eV": 1.42, "stable_charges": [0, -1], "further_charges_may_be_stable": true, "transition_levels": [{"charges": "0/-1", "above_valence_band_eV": 0.96, "below_conduction_band_eV": 0.46}]}, "structure": {"cell": {"a": 3.305, "c": 13.125}, "sites": [["W", "1a", 0, 0, 0], ["Mo", "1d", "1/3", "2/3", 0.5], ["Se", "2h", "1/3", "2/3", 0.1267], ["Se", "2i", "2/3", "1/3", 0.3737]], "relaxed_in": "r²SCAN+rVV10", "starting_structure": "a calculated one from the Open Quantum Materials Database"}, "ground_state": {"method": "r²SCAN+rVV10", "program": "our DFT code", "energy_above_hull_meV_per_atom": 3, "magnetic_order": "none"}, "notes_on_the_results": {"notes": ["VASP then ran HSE06 on five of the defect's structures and on the perfect cell, with the atoms held. Those are the states that were stable in r²SCAN or might become so, and the hybrid hasn't tested any other charge. The valence-band top is the perfect cell's highest level, moved by r²SCAN's step from its k-point to the true top, and the gap of 1.4 eV is HSE06's by our DFT code. These values leave out spin–orbit coupling, which narrows the ground state's gap by 0.07 eV.", "A carrier is widely spread in the hybrid. In so small a cell its exchange with itself and the size correction then make its level too deep, so that isn't settled.", "A charge of +1 isn't counted, since its last carriers are probably the band's own, which only so small a cell holds near the defect.", "As the Fermi level rises through the gap, the defect's charge seems to go from +1 to 0, then −1. (+1/0) isn't settled, and came out 0.10 eV above the valence-band top and 1.32 eV below the conduction-band bottom. (0/−1) lies 0.96 eV above the valence-band top and 0.46 eV below the conduction-band bottom.", "Counting from the valence-band top, the study from r²SCAN+rVV10's energies, in the same gap, has (0/−1) at 0.88 eV.", "At a charge of +1, with one unpaired electron and 70% of the atoms' spin on four W, it has 4 Se at 2.51 Å and 2 W at 2.75 Å, where W had 6 Se at 2.53 Å (of which 2 Se are now 3.15 Å away), and lies 0.8 Å off the site. At a charge of 0, it has 4 Se at 2.52 Å and 2 W at 2.76 Å, where W had 6 Se at 2.53 Å (of which 2 Se are now 3.13 Å away), and lies 0.8 Å off the site. At a charge of −1, with one unpaired electron and 75% of the atoms' spin on two W, it has 4 Se at 2.52 Å and 2 W at 2.76 Å, where W had 6 Se at 2.53 Å (of which 2 Se are now 3.13 Å away), and lies 0.8 Å off the site.", "At a charge of +1 a carrier has a wide orbital, which in so small a cell gains up to 0.12 eV too much by exchange with itself, so it may be bound that much less.", "The remaining notes are on the crystal's structure and ground state.", "The crystal's relaxation began in space group Amm2 with 6 atoms in the primitive cell, and ended within 0.03 Å of the higher symmetry of space group P-6m2.", "At its size, the gap in r²SCAN+rVV10 is typically 20 to 40% too narrow, by our tests, and can be under half the real one."]}, "run_times": {"this_property": ["Our DFT code, r²SCAN single point, 2 runs (6 atoms): 6 s (96 k-points) and 13 s (363 k-points) on 4 vCPUs (AMD EPYC).", "Our DFT code, r²SCAN single point with band energies, 4 runs (6 atoms): from 12 s (96 k-points, bands at 131 k-points) to 16 s (96 k-points, bands at 56 k-points) on 4 vCPUs (AMD EPYC), summing to 55 s.", "Our DFT code, HSE06 single point with band energies (6 atoms, 128 k-points, bands at 4 k-points): 72 s on 16 vCPUs (AMD EPYC).", "Our DFT code, r²SCAN DFPT Γ-point phonons, permittivity and Born charges with their ground state (6 atoms, 200 k-points, further k-points of its own for the field's response): 44 s on 16 vCPUs (AMD EPYC).", "pydefect, finite-size charge corrections, 20 runs: 2 to 3 s each on 4 vCPUs, summing to 45 s.", "Its runs, timed or not, include those on the perfect crystal, and the semilocal search for the defect's structures."]}}